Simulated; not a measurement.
{"formula": "BaCa2Mg9", "space_group": "R-3m", "property": "orbital make-up of the electronic states", "method": {"name": "r²SCAN, with Löwdin's projections of the states", "program": "our DFT code", "known_error": "In our tests on 61 crystals, our DFT code and VASP agreed within 0.05 eV on a centre and 1 point on a share nine times in ten, but another choice of orbitals often changes a share by 10 to 60% of itself, and typically moves a centre by 0.1 eV, or by 0.3 for an early metal's d and 0.7 for a metal's p."}, "notes": ["Our DFT code projects the states on free atoms' orbitals, made orthogonal by Löwdin's method, and our own script averages over energy, so counts and shares are approximate.", "A shell's centre is the mean energy of the middle 80% of its filled states, over all its element's atoms, and its marks are the means around their 10% and 90% points. Its count includes its share of the bonds, so a formally empty shell has one too.", "Energies are from the Fermi level, and states are counted down to −17 eV. A shell may have gaps between its marks, so its centre is a mean and needn't be a level. Weight in a distant band can pull a mark far out, and the centre too.", "Densities of states are of both spins, and are converged to about 5%, except beside narrow peaks and in dips. Those at the Fermi level are averaged over about 0.1 eV, so beside a steep edge they take in its tail.", "The empty d shells of Ba and Ca are projected on for the shares, and not for the counts.", "The d shells of Ba and Ca are wide enough to take in part of the neighbours' states, so their weight at the Fermi level can be too high.", "These states are calculated without spin–orbit coupling, which would split Ba 5p."], "caution": "Some of these results are doubtful; see the notes after them.", "values": {"filled_shells": {"Ba 5p": {"electrons_per_atom": 6.0, "centre_eV": -13.95, "lower_mark_eV": -14.0, "upper_mark_eV": -13.9}}, "states_at_the_fermi_level_per_eV_per_atom": 0.65, "mean_states_per_eV_per_atom_in_ranges_from_the_fermi_level": {"−1.5 to 0 eV": 0.51, "−0.3 to 0 eV": 0.61, "0 to 0.3 eV": 0.59, "0 to 1.5 eV": 0.57}, "shares_at_the_fermi_level_percent": {"Ca 3d": 23, "Ba 5d": 15, "the rest": 62}, "states_at_the_fermi_level_per_eV_per_atom_of_its_element": {"Ba 5d": 1.15, "Ca 3d": 0.91}}, "structure": {"cell": {"a": 6.287, "c": 30.186}, "sites": [["Ba", "3a", 0, 0, 0], ["Ca", "6c", 0, 0, 0.1446], ["Mg", "3b", 0, 0, 0.5], ["Mg", "6c", 0, 0, 0.3338], ["Mg", "18h", 0.165, 0.835, 0.2488]], "relaxed_in": "r²SCAN", "starting_structure": "a calculated one from the Alexandria database"}, "ground_state": {"method": "r²SCAN", "program": "our DFT code", "energy_above_hull_meV_per_atom": 6, "magnetic_order": "none"}, "notes_on_the_results": {"notes": ["Within 1.5 eV of the Fermi level the density of states, per eV and atom and averaged over about 0.1 eV, is highest (0.71) at −0.45 eV. Within 1.5 eV of the Fermi level it is lowest (0.28) at −1.40 eV.", "The rest of the states lies in shells that aren't named, such as most elements' outer s, or in no orbital, as between the atoms. At the Fermi level it is so large that the named shells are a poor description. Most metals' empty p shells aren't projected on, so their neighbours' counts and shares take in part of that weight."]}, "run_times": {"this_property": ["Our DFT code, r²SCAN single point with density of states, 2 runs (12 atoms, 7×7×7 k-mesh, 12×12×12 k-mesh for the density of states): 33 s each on 16 vCPUs (AMD EPYC).", "Of these, the runs added for the analysis of the shells (methods run: r²SCAN) used 8.8 vCPU-minutes.", "Of these, the runs added for the analysis of the Fermi level (methods run: r²SCAN) used 8.8 vCPU-minutes.", "A calculation may also rest on runs that weren't added for it."]}}